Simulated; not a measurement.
{"formula": "MgCu2", "space_group": "Fd-3m", "property": "relaxed structure and ground state", "method": {"name": "vdW-DF-cx", "program": "VASP 6.6.1", "in_general": "The crystal is relaxed with density functional theory in VASP, a plane-wave PAW code, using vdW-DF-cx, a nonlocal van der Waals functional, with spin. DFT starts from a learned potential's guess (PET-MAD or PET-OMat) where that lies near the starting structure, and from the starting structure too where the guess goes far. A few collinear magnetic orders are tried wherever a moment survives, and the relaxation keeps the starting symmetry unless such an order lowers it. All this is at 0 K, for perfectly ordered crystals, without zero-point energy, spin–orbit coupling or a Hubbard U. VASP gives the energies, forces and stresses, and our own optimiser moves the atoms and the cell, with the stress corrected for the finite cutoff."}, "structure": {"origin_choice": 2, "cell": {"a": 6.979}, "sites": [["Mg", "8a", 0.125, 0.125, 0.125], ["Cu", "16d", 0.5, 0.5, 0.5]], "relaxed_in": "vdW-DF-cx", "starting_structure": "a measured one from the Crystallography Open Database", "before_relaxation": {"space_group": "Fd-3m", "origin_choice": 2, "cell": {"a": 7.021}, "sites": [["Mg", "8a", 0.125, 0.125, 0.125], ["Cu", "16d", 0.5, 0.5, 0.5]]}}, "values": {"volume_Å3_per_atom": 14.17, "density_g_per_cm3": 5.92, "formation_energy_eV_per_atom": -0.126, "band_gap_eV": 0.0, "magnetic_order": "none"}, "measured": ["Measured at an unlisted temperature: a = 7.021 Å (Zeitschrift für Metallkunde 43, 396, 1952; COD 1524810). The relaxed volume is 1.8% smaller."], "notes_on_the_results": {"notes": ["Relaxed MgCu₂: space group Fd-3m, 6 atoms in the primitive cell, 14.17 Å³ per atom, 5.92 g/cm³", "Neighbours: Mg has 12 Cu at 2.89 Å and 4 Mg at 3.02 Å. Cu has 6 Cu at 2.47 Å and 6 Mg at 2.89 Å [icosahedron].", "Formation energy: −0.126 eV per atom, from hcp Mg (space group P6_3/mmc) and fcc Cu (space group Fm-3m).", "Magnetism: no moments. No lower state came from starting with parallel spins.", "Band gap (vdW-DF-cx): none, so it is a metal. The density of states at the Fermi level, averaged over about 0.1 eV, is 0.39 per eV per atom."]}, "run_times": {"this_calculation": ["VASP, vdW-DF-cx single point, 4 runs (6 atoms): from 21 s (4×4×4 k-mesh, spin-polarised, light settings) to 41 s (7×7×7 k-mesh, spin-polarised, light settings) on 16 vCPUs (AMD EPYC), summing to 2.1 min.", "The learned potential PET-OMat, finite-difference Hessian to precondition DFT's relaxation (6 atoms): 9 s on 4 vCPUs (AMD EPYC).", "VASP, vdW-DF-cx relaxation (6 atoms, 6×6×6 k-mesh, 3 steps): 56 s on 16 vCPUs (AMD EPYC).", "VASP, vdW-DF-cx single point with band energies (6 atoms, 8×8×8 k-mesh, bands at 68 k-points): 46 s on 16 vCPUs (AMD EPYC).", "Together these used 61 vCPU-minutes."]}}